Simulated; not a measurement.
{"formula": "Sc2Mg2IrIn6", "space_group": "P4/mmm", "property": "orbital make-up of the electronic states", "method": {"name": "r²SCAN, with Löwdin's projections of the states", "program": "our DFT code", "known_error": "In our tests on 61 crystals, our DFT code and VASP agreed within 0.05 eV on a centre and 1 point on a share nine times in ten, but another choice of orbitals often changes a share by 10 to 60% of itself, and typically moves a centre by 0.1 eV, or by 0.3 for an early metal's d and 0.7 for a metal's p."}, "notes": ["Our DFT code projects the states on free atoms' orbitals, made orthogonal by Löwdin's method, and our own script averages over energy, so counts and shares are approximate.", "A shell's centre is the mean energy of the middle 80% of its filled states, over all its element's atoms, and its marks are the means around their 10% and 90% points. Its count includes its share of the bonds, so a formally empty shell has one too.", "Energies are from the Fermi level, and states are counted down to −12 eV, or −17 for Sc 3d, In 5s and In 5p. A shell may have gaps between its marks, so its centre is a mean and needn't be a level. Weight in a distant band can pull a mark far out, and the centre too.", "Densities of states are of both spins, and are converged to about 5%, except beside narrow peaks and in dips. Those at the Fermi level are averaged over about 0.1 eV, so beside a steep edge they take in its tail.", "The rest of the states lies in shells that aren't named, such as most elements' outer s, or in no orbital, as between the atoms. Most metals' empty p shells aren't projected on, so their neighbours' counts and shares take in part of that weight.", "The d shell of Sc is wide enough to take in part of the neighbours' states, so its weight in the filled states and at the Fermi level can be too high.", "These states are calculated without spin–orbit coupling, which would split In 5p and Ir 5d."], "structure": {"cell": {"a": 4.551, "c": 11.537}, "sites": [["Sc", "2g", 0, 0, 0.3088], ["Mg", "2h", 0.5, 0.5, 0.3179], ["Ir", "1a", 0, 0, 0], ["In", "2e", 0, 0.5, 0.5], ["In", "4i", 0, 0.5, 0.1319]], "relaxed_in": "r²SCAN", "starting_structure": "a calculated one, made by putting other elements into a structure from the Materials Project or the Crystallography Open Database and relaxing it with the learned potential PET-OMat"}, "values": {"filled_shells": {"Sc 3d": {"electrons_per_atom": 2.1, "centre_eV": -1.53, "lower_mark_eV": -4.7, "upper_mark_eV": -0.3}, "Ir 5d": {"electrons_per_atom": 8.2, "centre_eV": -2.54, "lower_mark_eV": -4.5, "upper_mark_eV": -1.0}, "In 5s": {"electrons_per_atom": 1.2, "centre_eV": -5.92, "lower_mark_eV": -8.5, "upper_mark_eV": -2.3}, "In 5p": {"electrons_per_atom": 2.4, "centre_eV": -3.07, "lower_mark_eV": -6.9, "upper_mark_eV": -0.7}}, "states_at_the_fermi_level_per_eV_per_atom": 0.33, "mean_states_per_eV_per_atom_in_ranges_from_the_fermi_level": {"−1.5 to 0 eV": 0.51, "−0.3 to 0 eV": 0.34, "0 to 0.3 eV": 0.35, "0 to 1.5 eV": 0.42}, "shares_at_the_fermi_level_percent": {"Sc 3d": 40, "In 5p": 36, "Ir 5d": 9, "In 5s": 7, "the rest": 8}, "states_at_the_fermi_level_per_eV_per_atom_of_its_element": {"Sc 3d": 0.73, "Ir 5d": 0.34, "In 5s": 0.04, "In 5p": 0.22}}, "ground_state": {"method": "r²SCAN", "program": "our DFT code", "energy_above_hull_meV_per_atom": 18, "magnetic_order": "none"}, "notes_on_the_results": {"notes": ["Within 1.5 eV of the Fermi level the density of states, per eV and atom and averaged over about 0.1 eV, is highest (0.84) at the upper end of that range. Within 1.5 eV of the Fermi level it is lowest (0.33) at +0.30 eV."]}, "run_times": {"this_property": ["Our DFT code, r²SCAN single point with density of states (11 atoms, 192 k-points, 1,350-point k-mesh for the density of states): 15 s on 16 vCPUs (AMD EPYC)."]}}